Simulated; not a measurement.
{"property": "capture of carriers at a defect's level", "host": "silicon", "formula": "Si", "space_group": "Fd-3m", "defect": "an interstitial N", "symbol": "N_i", "level": "(+1/0)", "series": ["Capture at the levels of N_i in silicon", "Capture at the (+1/0) level of N_i in silicon, alone and with a neighbouring defect", "Capture at the (+1/0) level of interstitials in silicon", "Capture at the (+1/0) level of interstitial N, in several hosts"], "method": "Every value is calculated by DFT, and not measured, in our plane-wave PAW DFT code. Each is under its method's name: the screened hybrid HSE06; DD-r²SCAN, which is r²SCAN with a share of 1/ε∞ = 0.089 of unscreened exact exchange; the middle-range hybrid HISS; or plain r²SCAN, whose gap is too narrow. The cell has 216 sites, on r²SCAN's lattice, with a shifted 2×2×2 k-mesh and smooth cutoffs centred on 480 eV (HSE06 and HISS) and 510 eV (DD-r²SCAN and r²SCAN). Each charge's start came from a search of many sites, shapes and spins in r²SCAN and HSE06, on an earlier build. HSE06 relaxed those starts. To find two states that a downhill path joins, one charge's structure is then given the other charge and relaxed. Each method relaxed both states at those spins, and followed each along the line through the minima, with closed shells kept unpolarised. Lower electronic states were searched for at both minima's structures, and not at the other points. The points take a looser SCF tolerance than the default, which moved a test's energy by under 0.2 meV. Where the carrier leaves its orbital on the defect, the difference of the two curves is extended as a straight line. Levels have Kumagai and Oba's correction (Phys. Rev. B 89, 195205), and count from that method's own band edges. Cross-sections follow Alkauskas, Yan and Van de Walle (Phys. Rev. B 90, 075202), on each method's anharmonic curves. All take HSE06's electron–phonon coupling with the bands within 26 meV of the edge, uncorrected for the cell's charge, and a point charge's Sommerfeld factor at HSE06's harmonic mean mass. That analysis is by our own code. There is no spin–orbit coupling, dispersion term, vibrational entropy or narrowing of the gap by vibrations.", "lab_check": {"result": "This kind missed most of the marks that were set before it was compared with measurements. Only its levels passed. The figures are HSE06's, mostly for Si, Ge and GaN, and no gate oxide or silicon nitride was checked.", "levels": "Passed in HSE06 and DD-r²SCAN, and missed in the other two. 55 of 57 were found, and missed by 0.13 eV on average (10% of the gap), and by up to 0.67. DD-r²SCAN's missed by 0.13, HISS's by 0.18 and r²SCAN's by 0.28. Differences within a host missed by 0.14 eV, which is 90% of their mean size, though those over 0.2 eV had the right sign in 93% of pairs. The only three in oxides (Ga₂O₃ and ZnO) were all about 0.4 eV too shallow (34 to 71% of their depth). HSE06's gaps of GaN and AlN are 8% too narrow, and the other hybrids' 5 to 16% too wide. Oxides' gaps may be further off.", "relaxation_energies": "Missed. 20 were too large by 0.17 eV on average (53% of the measured mean), as an offset and not a factor, and the other hybrids' were larger still. In GaN about 0.07 eV of that comes from how the measured ones are defined. Changes within a host were good to 28%, and those over 0.1 eV had the right sign in 96% of pairs. Ten phonon energies were 37% too low, largely as they leave out the ions beyond the cell.", "light": "Missed. All 16 energies were too low, by 0.45 eV on average (17%; DD-r²SCAN's missed by 12% and HISS's by 11%) and by up to 1.3 in ZnO, though changes over 0.2 eV within a host all had the right sign. Ten widths in GaN were within 11% on average, but their order was unreliable.", "cross_sections": "Missed badly. 30 of 44 got a value. The 16 that release under three times their relaxation energy were off by a median factor of 10, and by up to 10⁵. The other 14 were off by a median factor of about 6,000, and by up to 10¹⁰ or more, nearly all too low, as were all 7 at attractive centres.", "barriers": "Missed. The cross-sections' own had a value for only 11, which missed by 0.02 eV on average, or as much as their size. Of the 16 classical barriers on the curves, 8 were under 0.1 eV, and the rest were 0.12 to 2.3 eV. So a high barrier or a small cross-section here doesn't show that the real capture is slow."}, "known_error": "A random sample, of 69 levels of 25 defects, was repeated in HSE06 in a cell about twice as large, at one k-point. In gaps over 2 eV the levels moved by 0.3% of the gap on average, the relaxation energies by 1.5% of their mean and the barriers by 5% of theirs. In narrower gaps those were 1.3%, 7% and 27%, the last mostly in a few cases. Cross-sections typically moved under twofold, but at worst by over 10⁵ (in Ge). By the later, fuller set of those repeats, about one in nine distances between the minima, and one in seven Huang–Rhys factors, moved by 10% or more. Searching 26 crossings in all coordinates changed their barriers by about 20% of their mean, and lowered 5 by over 0.1 eV. In a small cell, VASP's HSE06 repeated 172 sums of the two relaxation energies to 0.3% of their mean in the wider gaps, and to 0.5% in the narrower. In one more it ended in another electronic state, and was 55% higher. A barrier that rests on an extended curve is rough. Searching 61 defects again, with three times the random moves, found a lower state at 7 of their 183 stable charges (4%).", "definitions": "Q is the mass-weighted distance along the straight line from the higher charge's minimum (x = 0) to the lower's (x = 1). A charge's relaxation energy is its energy at the other's structure above its own minimum. Its phonon energy is from the cell's curvature along Q about that minimum, and its Huang–Rhys factor counts the phonons in its relaxation. A barrier on the curves is the least classical energy at which the two states meet, with the carrier at its band's edge. Tunnelling or a crossing off the line can make a real activation energy far lower, and a repulsive centre's field adds to it. Marcus's is (released − λ)²/4λ, for the mean relaxation energy λ, where the two are within twofold. A capture is inverted if it releases more than the final charge's relaxation energy. Light's energies are vertical ones, between the level and that band's edge. They're given where they lie in the gap and both charges keep the carrier on the defect, and don't show that it glows. A width is at half height, for a Gaussian. It takes one vibration along the line for all those in the cell, and so is narrower than they would give wherever soft and stiff ones both take part. A cross-section is for direct capture by many phonons alone, into one final structure, and is the coefficient over √(3kT/m), with the density-of-states mass. It leaves out capture through excited or hydrogen-like states, other vibrations, Auger capture and light, so a real one can be far larger. The carrier is taken to be in its band, though many oxides trap holes by themselves. A host's atom between the sites, with an empty site beside it, has sometimes just swung aside by about 1 Å, with its bonds whole. A small v is a vacancy.", "notes_with_values_in_HSE06_unless_they_name_another_method": ["Some of these results are doubtful; see the notes after them."], "band_gap_eV": {"HSE06": 1.14, "DD-r²SCAN": 1.15, "HISS": 1.42, "r²SCAN": 0.77}, "level_above_valence_band_eV": {"HSE06": 0.5, "DD-r²SCAN": 0.42, "HISS": 0.67, "r²SCAN": 0.23}, "distance_between_the_minima_u½Å": {"HSE06": 1.89, "DD-r²SCAN": 1.84, "HISS": 1.72, "r²SCAN": 1.84}, "longest_move_of_an_atom_Å": {"HSE06": 0.33, "DD-r²SCAN": 0.32, "HISS": 0.3, "r²SCAN": 0.32}, "states": [{"charge": 1, "net_spin_μB": 0, "structure_in_HSE06": "One N lies between the sites, with 3 Si at 1.69 to 1.78 Å.", "relaxation_energy_eV": {"HSE06": 0.17, "DD-r²SCAN": 0.16, "HISS": 0.19, "r²SCAN": 0.14}, "phonon_energy_meV": {"HSE06": 20, "DD-r²SCAN": 20, "HISS": 23, "r²SCAN": 19}, "Huang_Rhys_factor": {"HSE06": 8.5, "DD-r²SCAN": 8.0, "HISS": 8.1, "r²SCAN": 7.5}}, {"charge": 0, "net_spin_μB": 1, "structure_in_HSE06": "One N lies between the sites, with 3 Si at 1.72 to 1.77 Å.", "relaxation_energy_eV": {"HSE06": 0.1, "DD-r²SCAN": 0.1, "HISS": 0.1, "r²SCAN": 0.09}, "phonon_energy_meV": {"HSE06": 22, "DD-r²SCAN": 24, "HISS": 24, "r²SCAN": 23}, "Huang_Rhys_factor": {"HSE06": 4.4, "DD-r²SCAN": 4.3, "HISS": 4.3, "r²SCAN": 4.0}}], "electron_capture": {"reaction": "N_i(+1) + e⁻ → N_i(0)", "centre": "attractive", "energy_released_eV": {"HSE06": 0.64, "DD-r²SCAN": 0.73, "HISS": 0.75, "r²SCAN": 0.54}, "barrier_on_the_curves_eV": {"HSE06": "not found, as the level stops moving", "DD-r²SCAN": "not found, as the level stops moving", "HISS": "not found, as the level stops moving", "r²SCAN": "not found, as the level stops moving"}, "Marcus's_barrier_eV": {"HSE06": 0.48, "DD-r²SCAN": 0.68, "HISS": 0.64, "r²SCAN": 0.39}, "emitted_light_eV": {"HSE06": 0.55, "DD-r²SCAN": 0.63, "HISS": 0.65, "r²SCAN": 0.45}, "its_width_at_0_K_eV": {"HSE06": 0.03, "HISS": 0.04}, "absorbed_light_that_frees_the_carrier_eV": {"HSE06": 0.81, "DD-r²SCAN": 0.89, "HISS": 0.94, "r²SCAN": 0.68}, "no_cross_section": "The curves give none."}, "hole_capture": {"reaction": "N_i(0) + h⁺ → N_i(+1)", "centre": "neutral", "energy_released_eV": {"HSE06": 0.5, "DD-r²SCAN": 0.42, "HISS": 0.67, "r²SCAN": 0.23}, "barrier_on_the_curves_eV": {"HSE06": 0.46, "DD-r²SCAN": 0.28, "HISS": "not found, as the level stops moving", "r²SCAN": 0.03}, "Marcus's_barrier_eV": {"HSE06": 0.25, "DD-r²SCAN": 0.16, "HISS": 0.47, "r²SCAN": 0.03}, "emitted_light_eV": {"HSE06": 0.33, "DD-r²SCAN": 0.26, "HISS": 0.48, "r²SCAN": 0.09}, "its_width_at_0_K_eV": {"HSE06": 0.13, "DD-r²SCAN": 0.13, "HISS": 0.15}, "absorbed_light_that_frees_the_carrier_eV": {"HSE06": 0.6, "DD-r²SCAN": 0.52, "HISS": 0.77, "r²SCAN": 0.32}, "direct_multiphonon_cross_section_at_300_K_cm²": {"HSE06": 8e-19, "DD-r²SCAN": 9.1e-18, "r²SCAN": 1.1e-15}, "its_range_among_the_hybrids_in_decades": 1.1, "in_HSE06": {"coupling_eV_per_u½Å": 0.0056, "coupling_taken_at": "N_i(+1)", "Sommerfeld_factor_at_300_K": 1.0, "coefficient_at_300_K_cm³_per_s": 1.2e-11, "cross_section_cm²": {"150 K": 1.1e-19, "450 K": 3.1e-18}, "its_activation_energy_near_300_K_eV": 0.09}}, "agreement_between_methods": {"the_level_lies": {"in the gap's lower half": "HSE06, DD-r²SCAN, HISS and r²SCAN"}, "the_electron's_capture_is": {"inverted": "HSE06, DD-r²SCAN, HISS and r²SCAN"}, "the_hole's_capture_is": {"inverted": "HSE06, DD-r²SCAN, HISS and r²SCAN"}, "range_of_λ_among_the_hybrids_as_percent_of_its_mean": 11}, "atoms_in_HSE06": {"orbital_that_takes_the_carrier": "By Löwdin's projections at x = 0.5 and one k-point, which can make like atoms differ, it has 49% on Si1 (mostly p), and 8% on the half of the atoms that is furthest from the defect.", "bonds_and_near_distances_that_change_most_Å_from_+1_to_0": ["Si1–Si2 2.821 → 2.647", "Si1–N1 1.689 → 1.724", "Si5–Si2 2.486 → 2.460", "Si6–Si3 2.486 → 2.462", "Si3–N1 1.785 → 1.762", "Si7–Si4 2.345 → 2.327"], "columns": "atom | place at x = 0, in Å from the defect's middle | move to x = 1, in Å | moments at x = 0 and 1, in μB", "nearest_atoms": ["N1 | 0.00 0.00 0.00 | 0.00 0.00 0.00 | 0.00 0.03", "Si1 | 0.00 0.00 1.69 | -0.23 0.23 0.01 | 0.00 0.35", "Si2 | -1.20 1.20 -0.57 | 0.01 -0.01 -0.01 | 0.00 0.04", "Si3 | 1.20 -1.20 -0.57 | -0.01 0.01 0.04 | 0.00 0.02", "Si4 | 1.48 1.48 2.62 | -0.02 -0.02 0.00 | 0.00 0.04", "Si5 | -2.55 2.55 1.02 | 0.03 -0.03 -0.02 | 0.00 0.07", "Si6 | 2.55 -2.55 1.02 | 0.00 0.00 -0.02 | 0.00 0.01", "Si7 | 2.78 -0.01 3.88 | 0.00 0.01 -0.01 | 0.00 0.03", "Si8 | -3.98 3.98 -0.31 | 0.00 0.00 0.02 | 0.00 0.05"]}, "curves_in_HSE06": {"columns": "x | Q in u½Å | the cell's energy in eV above its own minimum, of N_i(+1) | of N_i(0). Brackets mark a point that the curve leaves out, as one charge's electrons are changing their state there or before it, and a dash one that wasn't obtained.", "points": ["-3.29 | -6.20 | 2.578 | –", "-2.49 | -4.70 | 1.415 | –", "-1.74 | -3.29 | 0.641 | (0.510)", "-0.90 | -1.70 | 0.155 | (0.165)", "0.00 | 0.00 | 0.000 | 0.097", "0.25 | 0.47 | 0.011 | 0.071", "0.50 | 0.94 | 0.043 | 0.039", "0.75 | 1.42 | 0.096 | 0.011", "1.00 | 1.89 | 0.171 | 0.000", "1.91 | 3.60 | 0.655 | 0.221", "2.46 | 4.63 | 1.138 | 0.617", "3.14 | 5.92 | 1.961 | 1.403", "3.86 | 7.28 | (3.161) | 2.627"]}, "host_crystal": {"primitive_cell_Å": ["0.0000 2.7221 -2.7221", "-2.7221 -2.7221 0.0000", "0.0000 2.7221 2.7221"], "supercell_matrix": [[-3, -6, -3], [-3, 0, 3], [-3, 0, -3]], "nearest_image_Å": 16.3, "means_over_directions_in_HSE06": {"optical_permittivity": 11.22, "static_permittivity": 11.2}, "masses_of_one_band_and_valley_in_HSE06": {"electron": {"density_of_states": 0.32, "harmonic_mean": 0.26}, "hole": {"density_of_states": 0.57, "harmonic_mean": 0.22}}}, "notes_on_the_results": {"notes_with_values_in_HSE06_unless_they_name_another_method": ["In HSE06, DD-r²SCAN, HISS and r²SCAN the level stops moving along the line before it reaches the conduction band. An excited state, which an extended curve may follow, or other motions could still take it there, so this doesn't show that electrons are captured slowly.", "In HISS the level stops moving along the line before it reaches the valence band. An excited state, which an extended curve may follow, or other motions could still take it there, so this doesn't show that holes are captured slowly.", "In r²SCAN the curves leave out one or more points at or between the minima, from where the energy or slope breaks from their trend, so barriers beyond that are less sure."]}, "run_times": ["HSE06 relaxation and search for lower electronic states in our DFT code, 3 runs (217 atoms): 40 to 54 s each on one H200.", "HSE06 in our DFT code: both charges' relaxations, the points of both curves, and the searches for lower electronic states (217 atoms): 458 s on one H200.", "HSE06 relaxation of the perfect supercell, and band edges in the primitive cell, in our DFT code (216 atoms): 28 s on one H200.", "HSE06 electron–phonon couplings with the band edges in our DFT code (217 atoms): 441 s on one H200.", "DD-r²SCAN in our DFT code: both charges' relaxations, the points of both curves, and the searches for lower electronic states (217 atoms): 639 s on one H200.", "DD-r²SCAN relaxation of the perfect supercell, and band edges in the primitive cell, in our DFT code (216 atoms): 21 s on one H200.", "HISS in our DFT code: both charges' relaxations, the points of both curves, and the searches for lower electronic states (217 atoms): 483 s on one H200.", "HISS relaxation of the perfect supercell, and band edges in the primitive cell, in our DFT code (216 atoms): 29 s on one H200.", "r²SCAN in our DFT code: both charges' relaxations, the points of both curves, and the searches for lower electronic states (217 atoms): 2,462 s on 32 vCPUs (AMD EPYC).", "r²SCAN relaxation of the perfect supercell, and band edges in the primitive cell, in our DFT code (216 atoms): 48 s on 32 vCPUs (AMD EPYC)."]}